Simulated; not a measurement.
{"what": "Modifying a surface, as before an etch: added O, on a rearranged form of bare C54-TiSi₂(001)", "coverage": "24 O atoms in the cell, which is 15.3 per nm², or 3 for each (1×1) cell of the unreconstructed face", "series": "The coverage changes, through 1, 6, 8, 12, 18, 24 and 36 in the cell.", "method": "Plane-wave PAW DFT in our DFT code, with a smooth cutoff centred on 570 eV, a Γ-centred 3×3 mesh, a dipole correction, and Gaussian smearing of 0.2 eV, extrapolated to zero. Slabs and gases were relaxed in r²SCAN+rVV10. RPBE and rev-vdW-DF2 are single points on the r²SCAN+rVV10 structures and lattice, and of those only rev-vdW-DF2 has dispersion. The cell keeps the untreated lattice, so a modified layer can be strained. Energies have no zero-point, thermal or spin–orbit terms, and none is a barrier. Each slab's energy had a search for lower electronic states, spin-polarised ones included. Each gas is the lowest of a few shapes, in each functional's own lowest spin, which needn't be the measured ground state.", "starting_surface": "Ti₃₂Si₆₄, over 156.7 Å². The slab was cut from the bulk crystal, with 4 atomic layers. The lowest 2 are held at the bulk's places. This four-layer slab takes a slight (2×1) distortion, which is calculated and not a measured one. All that, and any count in its name, describes the surface as it was first made. A further search with nothing added, on learned potentials and then in DFT, found a rearranged form, which is the start here. Its energy against the first, in eV a cell, is -1.05 in r²SCAN+rVV10, -0.67 in RPBE and -0.69 in rev-vdW-DF2. Back bonds broken: 12 Si–Ti and 5 Si–Si. New ones: 1 Ti–Ti, 6 Si–Si and 7 Si–Ti. Atoms other than H, N, O, S and halogens that lie over 1.2 Å from the first places that they best match: 5 Si (up to 3.8 Å; 1 lifted, by up to 1.5) and 2 Ti (up to 3.9 Å). Its top, from which heights count, lies 1.5 Å above the first form's. A real surface needn't have this form.", "search": "Basin hopping with short anneals, on the learned potentials PET-MAD-XS and PET-MAD-S (1.6), which have no spin, tried 11,847 structures, with the added atoms on the surface, in its bonds and beneath it. From the lowest, 200 more were tried on another learned potential. The lowest from a search that began on the surface as it was first made was a start and a candidate too. The lowest structures at a neighbouring coverage (after a further search) and with other added elements were also tried here, first on a learned potential. The surface's own atoms could move, but none was added or lost. A structure didn't count if a molecule had come off, if two like added atoms had bonded, if one lay among the held atoms, or if it stood over 6 Å above the starting top. DFT calculated 22 of them and relaxed 4, with PET-MAD-S choosing the optimiser's steps. DFT ranked them without spin, apart from the few that had a search for lower states, and then tried 21 of the others again with spin. The lowest in this cell needn't be the real surface's form, nor one that it can reach.", "known_errors": "This surface's values haven't been checked against measurements. On elemental metals, r²SCAN+rVV10 overbound 14 measured adatoms by a mean 12% of their bonds (0.41 eV), and RPBE erred by 5%. Against nine measured enthalpies of reactions among main-group gases, the bare electronic energies were off by a mean 2% (0.16 eV) in r²SCAN+rVV10, 8% in RPBE, 5% in rev-vdW-DF2 and 2% in HSE06. Against four of tungsten's fluorides, which also lack spin–orbit coupling, r²SCAN+rVV10 overbound by a mean 7% (0.9 eV). Removal energies haven't been checked against measurements, and aren't etch rates. They can jump by several eV between coverages, with how well the hole heals. Of about 1,600 whose remaining atoms another calculation also reached, a fifth were over 10% lower with the rest in its lowest known form. RPBE's removal energies can be far below the others'. In one test each on Si, TiN and HfO₂, relaxing the slabs in RPBE at its own volume raised them by 1, 5 and 19% (up to 0.65 eV), which closed under a fifth of that difference. A second search, twice as hard and from another seed, ended over 0.05 eV a cell above or below the first in 3 of 78 plain overlayers, and in 33 of 76 rebuilt layers. Those 33 differed by a median 3% of the mean reaction energy (0.04 eV), and four by over 10%. On the same structures and one k-point, VASP differed from our DFT code by a mean 0.7% in both 173 reaction energies (0.01 eV) and 100 removal energies (0.03 eV). Lower structures can still have been missed. A rebuilt layer's shift of levels depends on the structure that its search ended in, which all the methods share. In 76 such layers a second search moved it by a mean 22% (0.24 eV) in r²SCAN+rVV10, and by up to 2 eV, with a change of sign. It moved 78 plain overlayers' shifts by a mean 4%, and seven of those by 0.05 to 0.5 eV.", "lowest_structure_in_r²SCAN+rVV10": "Back bonds broken in the cell: 56. Added atoms that lie beneath a neighbour: 8. Atoms other than H, N, O, S and halogens that lie over 1.2 Å from the starting places that they best match: 10 Si (up to 3.2 Å; 3 lifted by over 1.5 Å, and at most 2.1) and 6 Ti (up to 4.0 Å; 4 lifted by over 1.5 Å, and at most 2.0). With so many moved, another matching of the atoms could give far fewer broken and new bonds. New bonds among the surface's own atoms: 7 Si–Ti, 3 Ti–Ti and 7 Si–Si. These changes count from the rearranged start. Of the back bonds of the surface as it was first made it breaks fewer (54), so some may only undo that rearrangement.", "reaction_energies_eV (negative is downhill)": [{"reaction": "1/2 O₂(g) → O(surface)", "mean_from_the_starting_surface": {"r²SCAN+rVV10": -4.32, "RPBE": -3.63, "rev-vdW-DF2": -4.12}, "methods_on_its_sign": "they agree", "mean_from_18_to_24_in_the_cell": {"r²SCAN+rVV10": -4.63, "RPBE": -3.94, "rev-vdW-DF2": -4.37}}, {"reaction": "O(g) → O(surface)", "mean_from_the_starting_surface": {"r²SCAN+rVV10": -7.15, "RPBE": -6.53, "rev-vdW-DF2": -7.2}, "methods_on_its_sign": "they agree"}, {"reaction": "H₂O(g) → O(surface) + H₂(g)", "mean_from_the_starting_surface": {"r²SCAN+rVV10": -1.83, "RPBE": -1.27, "rev-vdW-DF2": -1.7}, "methods_on_its_sign": "they agree"}], "taking_off_an_atom": {"about": "The energy to take one atom of the surface into the gas, alone or with ligands from within 5 Å. PET-MAD-S ranked up to 12 unlike atoms that have enough within that reach, mostly with only their own and the nearest others, and DFT relaxed what the easiest of those left behind. That had no further search, so each value is an upper bound on its reaction's energy in this cell. A lone atom was taken from a modified site. Bonds and moves are net changes, since a like atom can drop into the hole. Only these products were tried.", "from_this_surface": [{"leaves_as": "Ti(g)", "its_unpaired_electrons_in_r²SCAN+rVV10": 4, "energy_eV": {"r²SCAN+rVV10": 6.94, "RPBE": 6.45, "rev-vdW-DF2": 7.24}, "methods_on_the_sign": "they agree", "bonds_cut": {"Ti–Ti": 1, "Si–Ti": 4, "Ti–O": 2}, "atoms_tried": 4, "largest_move_of_the_rest_Å": 0.59}, {"leaves_as": "TiO₂(g)", "its_unpaired_electrons_in_r²SCAN+rVV10": 0, "energy_eV": {"r²SCAN+rVV10": 8.67, "RPBE": 6.23, "rev-vdW-DF2": 7.58}, "methods_on_the_sign": "they agree", "bonds_cut": {"Ti–Ti": 1, "Si–Ti": 4, "Ti–O": 1, "Si–O": 3}, "net_bonds_gained_by_the_rest": {"Si–Ti": 1, "Si–Si": 1, "Ti–O": 1}, "its_ligands": "It had 2 of its 2 ligands already.", "atoms_tried": 4, "largest_move_of_the_rest_Å": 1.16}, {"leaves_as": "SiO(g)", "its_unpaired_electrons_in_r²SCAN+rVV10": 0, "energy_eV": {"r²SCAN+rVV10": 5.58, "RPBE": 4.11, "rev-vdW-DF2": 4.82}, "methods_on_the_sign": "they agree", "bonds_cut": {"Si–Ti": 2, "Si–Si": 3, "Ti–O": 1, "Si–O": 1}, "net_bonds_gained_by_the_rest": {"Si–Si": 1, "Si–Ti": 2}, "its_ligands": "It had none of its 1 ligand, and took 1 from other atoms.", "atoms_tried": 8, "largest_move_of_the_rest_Å": 1.17, "doubts": ["Some of these results are doubtful; see the notes after them."], "notes_on_the_results": {"doubts": ["It's magnetic in r²SCAN+rVV10 (0.7 μB over all atoms) but hardly or not at all in RPBE, so that may be r²SCAN's known excess of magnetism."]}}], "from_the_starting_surface": [{"leaves_as": "Ti(g)", "its_unpaired_electrons_in_r²SCAN+rVV10": 4, "energy_eV": {"r²SCAN+rVV10": 6.74, "RPBE": 6.46, "rev-vdW-DF2": 7.1}, "methods_on_the_sign": "they agree", "bonds_cut": {"Ti–Ti": 1, "Si–Ti": 6}, "atoms_tried": 8, "largest_move_of_the_rest_Å": 0.59}]}, "the_modified_layer": {"about": "All in r²SCAN+rVV10, as means over each group. For the surface's own atoms, two numbers are the values before and after the modification. Bonds are judged by distance. A back bond joins two of the starting surface's atoms, other than H and terminal groups, and counts as broken once it's 25% longer or another atom has gone into it. ICOHP (more negative for a stronger covalent bond, and not a bond energy) and the bond order ICOBI come from our DFT code's own, still provisional projection, and compare only between bonds of the same elements. Bader's charges are left out where their basins are in doubt. Löwdin's depend on the projection, and show only trends.", "added_atoms": [{"atoms": "6 O, bonded to 1 Si and 1 Ti", "height_over_those_Å": 0.48, "Bader_charge_e": -1.45, "Löwdin_charge_e": -0.75, "O–Ti": {"length_Å": 1.85, "ICOHP_eV": -5.34, "ICOBI": 0.85}, "O–Si": {"length_Å": 1.605, "ICOHP_eV": -9.84, "ICOBI": 0.84}}, {"atoms": "4 O, bonded to 1 Si and 2 Ti, with at least one of those over 0.6 Å above it", "height_over_those_Å": 0.44, "Bader_charge_e": -1.52, "Löwdin_charge_e": -0.78, "O–Ti": {"length_Å": 2.05, "range_Å": [1.99, 2.14], "ICOHP_eV": -3.16, "ICOBI": 0.44}, "O–Si": {"length_Å": 1.663, "range_Å": [1.62, 1.7], "ICOHP_eV": -8.55, "ICOBI": 0.73}}, {"atoms": "4 O, bonded to 2 Si", "height_over_those_Å": 0.81, "Bader_charge_e": -1.67, "Löwdin_charge_e": -0.8, "O–Si": {"length_Å": 1.623, "ICOHP_eV": -8.92, "ICOBI": 0.75}}, {"atoms": "4 O, bonded to 2 Si and 1 Ti", "height_over_those_Å": 0.46, "Bader_charge_e": -1.67, "Löwdin_charge_e": -0.78, "O–Ti": {"length_Å": 2.123, "range_Å": [2.04, 2.2], "ICOHP_eV": -2.41, "ICOBI": 0.31}, "O–Si": {"length_Å": 1.701, "range_Å": [1.65, 1.75], "ICOHP_eV": -7.43, "ICOBI": 0.63}}, {"atoms": "2 O, bonded to 2 Si and 1 Ti, with at least one of those over 0.6 Å above it", "height_over_those_Å": -0.67, "Bader_charge_e": -1.67, "Löwdin_charge_e": -0.83, "O–Ti": {"length_Å": 2.349, "ICOHP_eV": -1.12, "ICOBI": 0.16}, "O–Si": {"length_Å": 1.703, "range_Å": [1.67, 1.73], "ICOHP_eV": -7.54, "ICOBI": 0.62}}, {"atoms": "2 O, bonded to 2 Ti", "height_over_those_Å": 0.94, "Bader_charge_e": -1.1, "Löwdin_charge_e": -0.59, "O–Ti": {"length_Å": 1.806, "ICOHP_eV": -6.29, "ICOBI": 1.03}}, {"atoms": "2 O, bonded to 1 Si and 1 Ti, with at least one of those over 0.6 Å above it", "height_over_those_Å": -0.47, "Bader_charge_e": -1.54, "Löwdin_charge_e": -0.81, "O–Ti": {"length_Å": 1.957, "ICOHP_eV": -4.04, "ICOBI": 0.58}, "O–Si": {"length_Å": 1.626, "ICOHP_eV": -9.47, "ICOBI": 0.81}}], "lowest_and_highest_added_atom_over_the_starting_top_Å": [-1.5, 1.47], "mean_distance_to_the_nearest_like_added_atom_Å": {"O": 2.61}, "the_surface's_atoms": [{"atoms": "2 Si, bonded to 1 O of the added atoms", "rise_Å": 0.16, "Bader_charge_e": [-0.62, 0.38], "change_of_Löwdin_charge_e": 0.47, "back_bonds_an_atom": {"before": 5.5, "kept": 4.0, "broken": 1.5, "new": {"Si": 0.5}}, "kept_back_bonds": {"to": "Si, Ti", "length_Å": [2.552, 2.615], "ICOHP_eV": [-2.99, -2.75], "ICOBI": [0.476, 0.444]}}, {"atoms": "2 Si, bonded to 3 O of the added atoms", "rise_Å": 0.29, "Bader_charge_e": [-0.66, 1.85], "change_of_Löwdin_charge_e": 1.2, "back_bonds_an_atom": {"before": 6.5, "kept": 2.0, "broken": 4.5}, "kept_back_bonds": {"to": "Si, Ti", "length_Å": [2.578, 2.67], "ICOHP_eV": [-2.51, -2.39], "ICOBI": [0.394, 0.38]}}, {"atoms": "3 Si, bonded to 4 O of the added atoms", "rise_Å": 0.88, "Bader_charge_e": [-0.52, 3.33], "change_of_Löwdin_charge_e": 2.04, "back_bonds_an_atom": {"before": 4.3, "kept": 0.3, "broken": 4.0}, "kept_back_bonds": {"to": "Ti", "length_Å": [2.701, 2.761], "ICOHP_eV": [-1.97, -0.31], "ICOBI": [0.534, 0.04]}}, {"atoms": "3 lifted Si, bonded to 4 O of the added atoms", "rise_Å": 1.77, "Bader_charge_e": [-0.63, 3.33], "change_of_Löwdin_charge_e": 1.98, "back_bonds_an_atom": {"before": 6.0, "kept": 0.3, "broken": 5.7}, "kept_back_bonds": {"to": "Ti", "length_Å": [2.698, 2.761], "ICOHP_eV": [-1.65, -0.31], "ICOBI": [0.341, 0.04]}}, {"atoms": "2 Ti, bonded to 1 O of the added atoms", "rise_Å": 0.05, "Bader_charge_e": [1.29, 1.38], "change_of_Löwdin_charge_e": 0.16, "back_bonds_an_atom": {"before": 9.5, "kept": 8.5, "broken": 1.0, "new": {"Ti": 1.0, "Si": 0.5}}, "kept_back_bonds": {"to": "Si", "length_Å": [2.7, 2.797], "ICOHP_eV": [-1.57, -1.39], "ICOBI": [0.294, 0.272]}}, {"atoms": "2 Ti, bonded to 2 O of the added atoms", "rise_Å": -0.15, "Bader_charge_e": [1.23, 1.46], "change_of_Löwdin_charge_e": 0.18, "back_bonds_an_atom": {"before": 7.0, "kept": 2.5, "broken": 4.5, "new": {"Ti": 1.0, "Si": 2.0}}, "kept_back_bonds": {"to": "Si, Ti", "length_Å": [2.656, 2.655], "ICOHP_eV": [-1.81, -1.95], "ICOBI": [0.411, 0.439]}}, {"atoms": "2 Ti, bonded to 3 O of the added atoms", "rise_Å": 0.02, "Bader_charge_e": [1.21, 1.63], "change_of_Löwdin_charge_e": 0.37, "back_bonds_an_atom": {"before": 7.5, "kept": 3.0, "broken": 4.5, "new": {"Si": 0.5}}, "kept_back_bonds": {"to": "Si, Ti", "length_Å": [2.577, 2.668], "ICOHP_eV": [-1.95, -1.9], "ICOBI": [0.438, 0.427]}}, {"atoms": "2 lifted Ti, bonded to 3 O of the added atoms", "rise_Å": 1.74, "Bader_charge_e": [1.26, 2.02], "change_of_Löwdin_charge_e": 0.67, "back_bonds_an_atom": {"before": 6.5, "kept": 1.5, "broken": 5.0, "new": {"Ti": 1.0}}, "kept_back_bonds": {"to": "Si", "length_Å": [2.698, 2.738], "ICOHP_eV": [-1.65, -1.78], "ICOBI": [0.343, 0.393]}}, {"atoms": "2 lifted Ti, bonded to 4 O of the added atoms", "rise_Å": 1.95, "Bader_charge_e": [1.28, 1.97], "change_of_Löwdin_charge_e": 0.62, "back_bonds_an_atom": {"before": 6.0, "kept": 2.0, "broken": 4.0, "new": {"Ti": 1.0, "Si": 0.5}}, "kept_back_bonds": {"to": "Si", "length_Å": [2.637, 2.756], "ICOHP_eV": [-2.13, -1.0], "ICOBI": [0.5, 0.228]}}], "broken_back_bonds_in_the_cell": 56}, "levels_eV": {"work_function_before_and_after": {"r²SCAN+rVV10": [4.5, 4.72], "RPBE": [4.3, 4.51], "rev-vdW-DF2": [4.58, 4.88]}, "its_change": {"r²SCAN+rVV10": 0.21, "RPBE": 0.21, "rev-vdW-DF2": 0.3}}, "other_structures": {"others_that_r²SCAN+rVV10_relaxed_to_within_0.01_to_0.2_eV_a_cell": 0}, "structure": {"about": "Relaxed in r²SCAN+rVV10, in Cartesian Å, and without its 48 deepest atoms.", "cell": [[12.547, 0.0, 0.0], [-1.763, 12.492, 0.0], [0.0, 0.0, 26.0]], "added": ["O 0.61 6.44 11.45", "O 7.76 0.19 11.45", "O 3.96 10.44 11.23", "O 11.12 4.20 11.23", "O 10.42 0.65 11.11", "O 3.26 6.89 11.11", "O -1.37 12.38 10.68", "O 5.78 6.13 10.68", "O 1.17 11.52 10.60", "O 8.32 5.28 10.60", "O 1.62 8.69 10.19", "O 8.78 2.45 10.19", "O 6.64 10.04 9.66", "O 1.24 3.80 9.66", "O 9.17 11.16 9.49", "O 3.77 4.92 9.49", "O 2.12 1.18 9.24", "O 7.51 7.43 9.24", "O 1.60 6.17 9.18", "O 6.99 12.42 9.18", "O 11.60 1.13 8.73", "O 4.45 7.37 8.73", "O -0.47 11.25 8.48", "O 6.68 5.01 8.48"], "others": ["Si 1.75 7.13 10.54", "Si 8.90 0.89 10.54", "Ti -0.10 5.08 10.38", "Ti 5.30 11.33 10.38", "Ti 2.50 10.33 10.19", "Ti 9.65 4.08 10.19", "Si 11.49 0.15 10.02", "Si 4.33 6.39 10.02", "Si -0.04 12.15 9.76", "Si 7.12 5.91 9.76", "Si 5.43 0.18 8.85", "Si 10.82 6.43 8.85", "Si 7.67 10.92 8.62", "Si 2.28 4.67 8.62", "Si 8.97 7.90 8.41", "Si 3.58 1.65 8.41", "Ti 5.90 8.64 8.37", "Ti 0.51 2.40 8.37", "Ti 5.01 3.89 8.23", "Ti 10.40 10.13 8.23", "Si 6.69 2.00 7.99", "Si -0.47 8.25 7.99", "Si 3.94 10.44 7.98", "Si 11.09 4.20 7.98", "Ti 10.88 1.53 6.40", "Ti 3.72 7.78 6.40", "Ti 8.12 9.46 6.40", "Ti 2.73 3.21 6.40", "Ti -0.10 11.01 6.39", "Ti 7.06 4.77 6.39", "Si 3.49 0.50 6.31", "Si 8.89 6.75 6.31", "Si 1.09 8.09 6.29", "Si 8.24 1.85 6.29", "Ti 4.49 12.48 6.27", "Ti 11.64 6.24 6.27", "Si 1.91 5.77 6.26", "Si 7.30 12.02 6.26", "Si 0.10 3.63 6.24", "Si 5.50 9.88 6.24", "Si 1.03 1.08 6.23", "Si 6.43 7.32 6.23", "Si 4.41 5.23 6.21", "Si 9.81 11.47 6.21", "Si 2.48 10.60 6.20", "Si 9.64 4.35 6.20", "Si 5.34 2.61 6.16", "Si 10.73 8.86 6.16"]}, "run_times": ["r²SCAN+rVV10 relaxation of the starting surface in our DFT code, with other functionals' single points, 2 runs (96 atoms): 1,681 to 2,673 s each on 16 vCPUs (AMD EPYC, Intel Xeon).", "r²SCAN+rVV10 relaxations of a gas in our DFT code, with other functionals' single points, 7 runs (1 to 3 atoms): 29 to 800 s each on 8 vCPUs (AMD EPYC).", "r²SCAN+rVV10 relaxations with the treatment undone, in our DFT code (96 atoms): 203 s on 32 vCPUs (AMD EPYC).", "r²SCAN+rVV10 relaxations of the surfaces that products leave behind, in our DFT code, with other functionals' single points, 2 runs (95 to 119 atoms): 4,772 to 4,913 s each on 32 vCPUs (AMD EPYC, Intel Xeon).", "basin hopping on the learned potentials PET-MAD-XS and PET-MAD-S (1.6), 4 runs (120 atoms): 2,079 to 5,576 s each on 16 vCPUs (AMD EPYC, Intel Xeon).", "random changes to structures, with no calculation: 8 s on 4 vCPUs (AMD EPYC).", "relaxations with a learned potential, and not DFT, 2 runs (120 atoms): 4 to 14 s each on one shared H100.", "r²SCAN+rVV10 relaxations of a coverage's candidates in our DFT code, with other functionals' single points, 2 runs (120 atoms): 3,450 to 12,894 s each on 32 vCPUs (Intel Xeon)."]}